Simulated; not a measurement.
{"material": "amorphous SiO₂/largely crystalline HfO₂ with an oxide layer of 75% Sr and 25% Y", "family": "dipole layers between amorphous silica and largely crystalline hafnia", "design": {"dopant": "Y", "codopant": "Sr", "share": 75}, "added_cations_1e14_per_cm2": {"Sr": 5.44, "Y": 1.81}, "method": "Learned potentials made this structure. NEP89 quenched the two films, and PET-MAD relaxed them, and then, with every mass set to 25 u, melted the middle of the stack at 5000 K, held it at 3200 K for 4.5 ps, cooled it to 1400 K in 9 ps and then to 100 K, and relaxed it. r²SCAN at 500 eV (PAW, Γ point, dipole correction) then relaxed it for up to 12 steps, towards 0.12 eV/Å. Atoms tagged 0 stayed where the potentials put them, and those tagged 2 moved as one body. The undoped stacks' and crystalline oxides' values were calculated beforehand in the DFT code, with the same PAW files. A threshold shift is the vacuum step of a blank, which is the same stack with a layer of HfO₂, less this stack's.", "check_against_measurements": "This method missed its check: for six elements, differences between mean shifts were 0.32 V off, where 0.25 was allowed and predicting no change gives 0.44. That supports a large change's direction, and not its size. The other quantities are unchecked. Measured with Sr alone, in other stacks: the most negative of five caps of unknown dose (Kirsch et al., Applied Physics Letters, 2008), whose shifts were 0.25 to 0.6 V in size (Sivasubramani et al., VLSI Symposium 2007). Measured with Y alone, in other stacks: −0.14 V for 0.1 nm of its oxide, and −0.22 V for 0.7 nm (Zheng et al., IEEE Transactions on Electron Devices, 2022).", "limits": "There is no silicon channel, gate metal or fixed charge, and the layer was put at the interface by hand. The potentials have no explicit long-range electrostatics. PET-MAD's energies favour large dipoles more than r²SCAN's do, so it probably exaggerates differences between layers. The slab's free faces can set its gap. The melt's height is fixed by an assumed volume for each oxide, which the added thickness mostly repeats.", "note": "This is one small glass. Its step scatters from glass to glass by 0.6 to 1.2 V, depending on the layer, so only the mean of many is a prediction. A state's shares are as the DFT code divides it among the atoms, and another division would give other shares.", "zero_of_the_shifts": "The blank only adds HfO₂ to HfO₂, which should shift nothing, yet its vacuum step lies 0.26 ± 0.05 V from that of the stack with no layer, for an unknown cause. So the zero of these shifts is unsure by about that much, and those from the blank were mostly more negative than the measured ones.", "threshold_shift_of_all_cells_V": {"mean": -1.021, "standard_error": 0.069, "cells": 126, "mean_from_the_stack_with_no_layer": -0.76}, "r2SCAN": {"vacuum_step_hafnia_less_silica_eV": -0.812, "slab_gap_eV": 3.662, "highest_filled_state_shares": {"Si": 0.0, "O": 0.94, "Hf": 0.06, "Sr": 0.0, "Y": 0.0}, "lowest_empty_state_shares": {"Si": 0.0, "O": 0.44, "Hf": 0.56, "Sr": 0.0, "Y": 0.0}, "threshold_shift_V": -0.348, "largest_force_left_eV_per_angstrom": 0.082, "dopants": {"Sr": {"effective_coordination_number": 5.48, "oxygen_bond_angstrom": 2.567, "share_of_its_oxygens_on_Si": 0.52, "share_of_its_oxygens_on_Hf": 0.59}, "Y": {"effective_coordination_number": 5.22, "oxygen_bond_angstrom": 2.239, "share_of_its_oxygens_on_Si": 0.55, "share_of_its_oxygens_on_Hf": 0.64}}, "Si_O_Si_bridges": 42, "oxygens_on_one_Si": 12, "O_O_bonds": 0}, "structure_from_the_learned_potentials": {"cell_angstrom": [10.5, 10.5, 29.0], "elements": "Si Si O O Si O Si O Si Si O O O O O O Si O O Si O O Si O O O O O Si O O O O Si O O Si Si O O Si O Si Si O O Si Si O O O O O O Si O O O O O O O Si O O Si O Si Si O O Si O O O O O O Hf O Hf O O O Hf O O O O O O O Hf O O Hf O O O Hf O Hf Hf Hf Hf O Hf O Hf Hf O Hf O O O O O Hf O O Hf Hf O O Hf Hf O O O O O O O O O Hf Hf O O O Hf O Hf Hf O Sr O Sr Sr O O O Sr Sr O Sr Y Y O O O", "tags": "01010000111000011101111001001111111001100001110001010110001110011110111022211112211121111122122211112122122121122121211221212111121112221121111211111111111111111", "positions_angstrom": [[4.026, 0.804, 6.055], [6.932, 2.293, 15.083], [7.85, 9.579, 5.209], [8.051, 5.98, 9.693], [6.425, 9.243, 5.966], [7.815, 1.216, 8.422], [9.622, 6.257, 5.884], [5.628, 2.714, 8.702], [4.89, 7.943, 10.797], [2.593, 2.51, 10.509], [2.606, 5.528, 11.689], [0.784, 2.546, 5.364], [5.471, 4.987, 5.415], [0.204, 5.222, 5.183], [9.85, 6.064, 7.502], [6.023, 7.647, 9.662], [6.944, 2.126, 9.485], [2.211, 10.018, 9.578], [6.724, 6.075, 7.476], [6.616, 6.276, 9.072], [10.188, 4.526, 9.599], [3.717, 3.633, 10.201], [1.917, 4.299, 12.55], [9.876, 7.841, 5.537], [8.093, 5.905, 5.374], [4.641, 9.558, 10.719], [2.8, 4.302, 5.303], [1.184, 4.244, 7.376], [8.744, 4.647, 10.337], [6.363, 1.452, 10.861], [1.693, 6.066, 9.066], [2.025, 2.041, 9.092], [5.689, 3.244, 15.554], [4.711, 3.995, 8.976], [5.57, 5.166, 9.691], [3.598, 0.368, 7.588], [8.024, 10.09, 8.332], [2.081, 6.624, 10.543], [5.186, 7.361, 12.273], [4.524, 2.376, 5.899], [1.084, 0.961, 5.667], [5.212, 10.276, 5.582], [9.383, 9.387, 5.778], [8.771, 9.571, 11.413], [6.666, 2.246, 13.416], [3.308, 1.257, 11.255], [1.238, 4.073, 5.764], [2.177, 0.593, 8.377], [4.113, 4.438, 7.556], [5.46, 10.499, 13.166], [6.049, 7.687, 5.568], [3.45, 7.416, 10.25], [2.629, 0.649, 5.186], [8.286, 9.612, 9.859], [6.513, 0.933, 12.418], [6.734, 9.429, 7.568], [9.28, 9.691, 7.384], [1.032, 0.646, 7.255], [7.889, 3.337, 9.93], [1.489, 3.156, 11.48], [0.824, 7.302, 11.207], [10.432, 10.447, 5.085], [4.257, 4.004, 5.998], [7.966, 0.149, 12.392], [8.796, 4.881, 11.904], [0.899, 9.919, 12.765], [10.324, 10.03, 11.543], [0.467, 5.274, 8.396], [3.169, 10.166, 10.897], [8.446, 8.182, 12.14], [2.4, 9.488, 12.153], [6.55, 6.152, 5.881], [5.432, 9.852, 23.103], [7.897, 8.432, 21.76], [2.882, 9.975, 23.216], [4.233, 5.744, 14.969], [3.086, 3.204, 19.451], [0.078, 1.188, 21.172], [2.007, 2.884, 17.629], [10.405, 10.003, 23.259], [9.733, 1.429, 22.906], [6.654, 10.14, 19.404], [0.194, 8.296, 21.218], [6.921, 0.836, 15.849], [9.5, 4.766, 22.773], [8.367, 3.033, 15.25], [9.307, 9.576, 18.815], [1.125, 0.763, 13.567], [8.672, 4.676, 18.153], [6.739, 6.871, 19.761], [2.993, 6.633, 23.144], [7.921, 4.581, 21.589], [7.881, 10.198, 17.457], [0.497, 3.092, 23.053], [8.366, 6.458, 23.234], [6.653, 10.037, 21.533], [3.156, 9.741, 15.532], [3.145, 3.823, 13.499], [5.214, 5.136, 21.055], [2.307, 4.886, 15.339], [5.461, 1.376, 21.297], [2.589, 10.161, 17.322], [4.136, 8.315, 22.654], [1.826, 3.088, 21.527], [5.307, 4.951, 16.544], [2.649, 8.342, 21.24], [1.538, 10.038, 21.61], [8.666, 1.44, 18.045], [4.188, 1.129, 22.907], [10.284, 0.968, 19.073], [5.542, 4.1, 18.425], [9.558, 8.108, 22.811], [0.306, 6.518, 23.115], [1.473, 6.416, 19.428], [2.727, 4.88, 21.299], [9.089, 9.597, 15.898], [5.714, 1.819, 23.915], [5.406, 8.357, 18.926], [0.649, 4.594, 17.158], [8.584, 3.038, 23.615], [6.862, 6.407, 21.716], [10.424, 4.94, 19.06], [7.972, 0.948, 22.185], [0.245, 4.752, 21.171], [4.256, 5.016, 22.808], [7.907, 6.57, 18.211], [9.687, 7.104, 17.326], [9.372, 6.648, 19.711], [7.103, 5.788, 16.428], [3.412, 3.093, 22.977], [5.251, 8.486, 20.979], [4.54, 6.639, 18.215], [0.552, 2.936, 19.298], [5.485, 6.845, 23.09], [2.666, 1.224, 21.385], [1.62, 6.542, 21.546], [4.057, 4.983, 19.319], [1.153, 8.687, 17.262], [5.944, 4.371, 23.594], [1.287, 9.984, 19.542], [0.005, 8.031, 15.669], [0.918, 1.054, 17.424], [0.233, 8.134, 18.998], [6.774, 2.886, 22.675], [3.439, 1.534, 17.18], [7.155, 8.827, 14.159], [1.712, 2.936, 15.58], [3.462, 1.394, 14.405], [3.245, 7.948, 14.017], [1.548, 6.708, 15.355], [9.2, 6.758, 14.72], [3.282, 4.525, 17.145], [10.186, 1.395, 15.299], [5.165, 4.914, 12.624], [6.877, 8.35, 17.461], [5.124, 1.653, 18.886], [9.188, 4.908, 15.958], [9.9, 6.594, 12.643], [0.527, 8.673, 13.749], [4.061, 9.708, 18.522], [0.802, 4.861, 13.564]]}, "structure_after_r2SCAN": {"cell_angstrom": [10.5, 10.5, 29.0], "elements": "Si Si O O Si O Si O Si Si O O O O O O Si O O Si O O Si O O O O O Si O O O O Si O O Si Si O O Si O Si Si O O Si Si O O O O O O Si O O O O O O O Si O O Si O Si Si O O Si O O O O O O Hf O Hf O O O Hf O O O O O O O Hf O O Hf O O O Hf O Hf Hf Hf Hf O Hf O Hf Hf O Hf O O O O O Hf O O Hf Hf O O Hf Hf O O O O O O O O O Hf Hf O O O Hf O Hf Hf O Sr O Sr Sr O O O Sr Sr O Sr Y Y O O O", "tags": "01010000111000011101111001001111111001100001110001010110001110011110111022211112211121111122122211112122122121122121211221212111121112221121111211111111111111111", "positions_angstrom": [[4.026, 0.804, 6.055], [6.9, 2.464, 14.979], [7.85, 9.579, 5.209], [8.071, 5.992, 9.686], [6.425, 9.243, 5.966], [7.815, 1.216, 8.422], [9.622, 6.257, 5.884], [5.628, 2.714, 8.702], [4.91, 7.982, 10.724], [2.599, 2.542, 10.472], [2.576, 5.593, 11.584], [0.784, 2.546, 5.364], [5.471, 4.987, 5.415], [0.204, 5.222, 5.183], [9.85, 6.064, 7.502], [6.047, 7.669, 9.604], [6.951, 2.132, 9.475], [2.217, 10.026, 9.571], [6.724, 6.075, 7.476], [6.636, 6.281, 9.064], [10.205, 4.539, 9.614], [3.715, 3.672, 10.176], [1.917, 4.37, 12.455], [9.876, 7.841, 5.537], [8.093, 5.905, 5.374], [4.681, 9.599, 10.648], [2.8, 4.302, 5.303], [1.184, 4.244, 7.376], [8.75, 4.655, 10.339], [6.367, 1.44, 10.829], [1.693, 6.114, 8.997], [2.032, 2.052, 9.066], [5.685, 3.468, 15.399], [4.732, 4.009, 8.97], [5.594, 5.173, 9.694], [3.598, 0.368, 7.588], [8.024, 10.09, 8.332], [2.086, 6.704, 10.454], [5.202, 7.398, 12.193], [4.524, 2.376, 5.899], [1.084, 0.961, 5.667], [5.212, 10.276, 5.582], [9.383, 9.387, 5.778], [8.802, 9.653, 11.384], [6.598, 2.306, 13.332], [3.348, 1.299, 11.203], [1.238, 4.073, 5.764], [2.177, 0.593, 8.377], [4.113, 4.438, 7.556], [5.512, 10.478, 13.125], [6.049, 7.687, 5.568], [3.472, 7.469, 10.162], [2.629, 0.649, 5.186], [8.276, 9.629, 9.851], [6.534, 0.948, 12.386], [6.734, 9.429, 7.568], [9.28, 9.691, 7.384], [1.032, 0.646, 7.255], [7.891, 3.352, 9.921], [1.485, 3.19, 11.43], [0.839, 7.415, 11.101], [10.432, 10.447, 5.085], [4.257, 4.004, 5.998], [8.027, 0.242, 12.373], [8.8, 4.922, 11.9], [0.937, 10.035, 12.653], [10.353, 10.134, 11.438], [0.467, 5.274, 8.396], [3.217, 10.208, 10.85], [8.478, 8.263, 12.098], [2.438, 9.543, 12.101], [6.55, 6.152, 5.881], [5.424, 10.038, 22.912], [7.89, 8.619, 21.57], [2.874, 10.162, 23.026], [4.214, 5.905, 14.819], [3.09, 3.38, 19.285], [0.069, 1.379, 20.984], [1.994, 3.046, 17.466], [10.397, 10.19, 23.068], [9.726, 1.615, 22.716], [6.648, 10.3, 19.207], [0.188, 8.474, 21.028], [6.857, 1.053, 15.807], [9.493, 4.953, 22.583], [8.349, 3.182, 15.084], [9.322, 9.752, 18.621], [1.19, 0.902, 13.406], [8.661, 4.862, 17.976], [6.732, 7.062, 19.569], [2.986, 6.819, 22.953], [7.914, 4.767, 21.399], [7.871, 10.387, 17.318], [0.49, 3.278, 22.862], [8.359, 6.645, 23.043], [6.646, 10.223, 21.342], [3.122, 9.912, 15.41], [3.166, 3.922, 13.382], [5.21, 5.324, 20.863], [2.291, 5.05, 15.205], [5.454, 1.563, 21.107], [2.566, 10.348, 17.192], [4.129, 8.502, 22.464], [1.819, 3.274, 21.336], [5.291, 5.178, 16.403], [2.642, 8.528, 21.05], [1.53, 10.225, 21.419], [8.602, 1.634, 17.979], [4.181, 1.315, 22.716], [10.266, 1.155, 18.902], [5.534, 4.285, 18.253], [9.551, 8.294, 22.62], [0.299, 6.705, 22.924], [1.471, 6.594, 19.233], [2.719, 5.067, 21.109], [9.083, 9.777, 15.744], [5.707, 2.006, 23.724], [5.407, 8.536, 18.735], [0.641, 4.765, 16.971], [8.576, 3.225, 23.424], [6.855, 6.594, 21.526], [10.416, 5.127, 18.871], [7.965, 1.135, 21.995], [0.235, 4.939, 20.979], [4.248, 5.202, 22.618], [7.909, 6.758, 18.033], [9.709, 7.254, 17.182], [9.354, 6.829, 19.554], [7.096, 5.978, 16.241], [3.405, 3.279, 22.787], [5.238, 8.675, 20.786], [4.569, 6.798, 17.985], [0.554, 3.122, 19.119], [5.478, 7.031, 22.9], [2.659, 1.41, 21.195], [1.612, 6.729, 21.355], [4.038, 5.157, 19.143], [1.15, 8.861, 17.096], [5.937, 4.558, 23.404], [1.285, 10.172, 19.354], [0.007, 8.205, 15.53], [0.879, 1.232, 17.242], [0.234, 8.311, 18.829], [6.766, 3.072, 22.485], [3.431, 1.707, 17.032], [7.219, 8.787, 14.138], [1.714, 3.084, 15.428], [3.518, 1.539, 14.312], [3.329, 8.097, 13.948], [1.53, 6.868, 15.168], [9.178, 6.927, 14.591], [3.265, 4.699, 16.994], [10.202, 1.568, 15.068], [5.197, 4.972, 12.542], [6.876, 8.526, 17.256], [5.177, 1.849, 18.674], [9.171, 5.059, 15.792], [9.929, 6.682, 12.544], [0.511, 8.82, 13.632], [4.047, 9.869, 18.36], [0.795, 4.939, 13.457]]}, "run_times": ["melt and quench of 2 cells with the learned potential PET-MAD, 64 runs (161 atoms): 2,506 to 7,075 s each on 4 vCPUs (AMD EPYC, Intel Xeon).", "r²SCAN relaxation, 128 runs (161 atoms): 135 to 1,122 s each on 16 vCPUs (AMD EPYC, Intel Xeon).", "HSE06 single point, 4 runs (161 atoms): 545 to 1,214 s each on 16 vCPUs (AMD EPYC, Intel Xeon)."]}